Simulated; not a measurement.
{"material": "amorphous SiO₂/largely crystalline HfO₂ with an oxide layer of 75% Mg and 25% Y", "family": "dipole layers between amorphous silica and largely crystalline hafnia", "design": {"dopant": "Mg", "codopant": "Y", "share": 25}, "added_cations_1e14_per_cm2": {"Mg": 5.44, "Y": 1.81}, "method": "Learned potentials made this structure. NEP89 quenched the two films, and PET-MAD relaxed them, and then, with every mass set to 25 u, melted the middle of the stack at 5000 K, held it at 3200 K for 4.5 ps, cooled it to 1400 K in 9 ps and then to 100 K, and relaxed it. r²SCAN at 500 eV (PAW, Γ point, dipole correction) then relaxed it for up to 12 steps, towards 0.12 eV/Å. Atoms tagged 0 stayed where the potentials put them, and those tagged 2 moved as one body. The undoped stacks' and crystalline oxides' values were calculated beforehand in the DFT code, with the same PAW files. A threshold shift is the vacuum step of a blank, which is the same stack with a layer of HfO₂, less this stack's.", "check_against_measurements": "This method missed its check: for six elements, differences between mean shifts were 0.32 V off, where 0.25 was allowed and predicting no change gives 0.44. That supports a large change's direction, and not its size. The other quantities are unchecked. Measured with Y alone, in other stacks: −0.14 V for 0.1 nm of its oxide, and −0.22 V for 0.7 nm (Zheng et al., IEEE Transactions on Electron Devices, 2022).", "limits": "There is no silicon channel, gate metal or fixed charge, and the layer was put at the interface by hand. The potentials have no explicit long-range electrostatics. PET-MAD's energies favour large dipoles more than r²SCAN's do, so it probably exaggerates differences between layers. The slab's free faces can set its gap. The melt's height is fixed by an assumed volume for each oxide, which the added thickness mostly repeats.", "note": "This is one small glass. Its step scatters from glass to glass by 0.6 to 1.2 V, depending on the layer, so only the mean of many is a prediction. A state's shares are as the DFT code divides it among the atoms, and another division would give other shares.", "zero_of_the_shifts": "The blank only adds HfO₂ to HfO₂, which should shift nothing, yet its vacuum step lies 0.26 ± 0.05 V from that of the stack with no layer, for an unknown cause. So the zero of these shifts is unsure by about that much, and those from the blank were mostly more negative than the measured ones.", "threshold_shift_of_all_cells_V": {"mean": -0.3, "standard_error": 0.068, "cells": 128, "mean_from_the_stack_with_no_layer": -0.035}, "r2SCAN": {"vacuum_step_hafnia_less_silica_eV": -0.937, "slab_gap_eV": 4.173, "highest_filled_state_shares": {"Si": 0.01, "O": 0.94, "Hf": 0.01, "Y": 0.0, "Mg": 0.03}, "lowest_empty_state_shares": {"Si": 0.0, "O": 0.39, "Hf": 0.6, "Y": 0.0, "Mg": 0.0}, "threshold_shift_V": -0.459, "largest_force_left_eV_per_angstrom": 0.072, "dopants": {"Mg": {"effective_coordination_number": 4.13, "oxygen_bond_angstrom": 1.997, "share_of_its_oxygens_on_Si": 0.43, "share_of_its_oxygens_on_Hf": 0.61}, "Y": {"effective_coordination_number": 5.25, "oxygen_bond_angstrom": 2.288, "share_of_its_oxygens_on_Si": 0.3, "share_of_its_oxygens_on_Hf": 0.8}}, "Si_O_Si_bridges": 44, "oxygens_on_one_Si": 8, "O_O_bonds": 0}, "structure_from_the_learned_potentials": {"cell_angstrom": [10.5, 10.5, 28.0], "elements": "Si O O Si O O O O O O O O O O Si O O O O Si O Si O Si O O O Si O O Si O Si Si O O O O O Si O O Si Si Si Si Si O O O O O O Si Si O O O Si Si Si Si O O O O O O Si Si O O O O Hf O O Hf Hf O O Hf O O O O O Hf Hf O O Hf Hf O O Hf O O O O O Hf O O O Hf Hf Hf O O Hf O O O Hf O O O O O O O O Hf O Hf Hf Hf Hf O O O O O O O O Hf Hf Hf Hf O O O Y Mg O Y O Mg O O O O Mg Mg O O Mg O Mg", "tags": "10011111001101001000000010101101100110010001010000011001001111001111100122122122222111111222112121112121222112121222112211221121211122121222111111111111111111111", "positions_angstrom": [[5.328, 5.058, 9.708], [6.033, 1.217, 6.12], [3.886, 8.082, 8.436], [2.906, 3.25, 10.84], [1.324, 1.005, 11.765], [1.171, 6.379, 11.691], [10.252, 0.246, 9.739], [6.675, 4.27, 10.107], [4.447, 2.524, 7.846], [1.002, 2.716, 5.083], [3.194, 2.697, 12.358], [4.026, 4.204, 10.172], [8.086, 0.843, 7.806], [1.597, 7.862, 9.604], [3.244, 1.565, 8.376], [6.092, 9.52, 7.652], [1.424, 5.576, 16.79], [9.304, 9.105, 7.854], [6.905, 5.936, 5.848], [1.547, 9.244, 5.687], [5.449, 5.414, 8.099], [9.769, 4.477, 8.316], [0.288, 3.91, 7.215], [2.596, 6.413, 5.81], [6.658, 0.273, 12.049], [10.462, 9.365, 5.408], [7.888, 9.872, 9.935], [6.982, 0.121, 6.822], [1.482, 3.924, 10.92], [9.708, 4.734, 12.157], [2.14, 1.703, 5.698], [6.532, 1.688, 9.682], [4.599, 6.836, 12.146], [4.805, 9.402, 8.623], [7.857, 9.764, 5.754], [8.804, 3.267, 8.929], [3.319, 7.914, 11.704], [8.753, 5.523, 7.625], [1.642, 5.239, 5.212], [2.503, 1.267, 12.838], [5.622, 3.816, 5.947], [9.032, 7.354, 5.791], [8.516, 5.862, 6.061], [6.653, 0.266, 10.421], [4.952, 2.414, 6.296], [0.164, 10.488, 11.32], [9.152, 8.893, 6.219], [4.192, 6.049, 5.79], [2.104, 0.169, 5.146], [2.278, 7.878, 5.105], [9.487, 4.816, 5.2], [2.872, 1.935, 9.872], [0.79, 9.027, 11.662], [5.515, 5.344, 6.463], [2.284, 7.912, 8.187], [5.311, 9.785, 10.162], [2.138, 6.531, 7.365], [2.01, 1.713, 7.334], [8.966, 10.34, 8.816], [1.727, 7.791, 11.212], [0.339, 5.06, 11.131], [7.62, 2.948, 10.017], [3.814, 0.082, 8.214], [1.738, 9.137, 7.29], [10.4, 5.292, 9.56], [9.393, 0.185, 12.288], [5.219, 6.356, 10.703], [5.551, 10.123, 15.497], [8.025, 0.665, 12.974], [0.465, 4.179, 5.625], [3.65, 2.209, 5.348], [5.619, 7.907, 12.838], [7.272, 10.121, 22.851], [2.025, 3.11, 22.868], [7.631, 8.454, 18.896], [2.025, 10.115, 22.856], [4.468, 6.607, 22.917], [1.988, 8.578, 18.783], [5.897, 3.11, 21.377], [9.712, 3.114, 22.914], [7.272, 3.118, 22.844], [0.652, 10.116, 21.384], [9.714, 6.618, 22.908], [8.842, 6.857, 18.767], [7.101, 4.803, 14.127], [0.821, 10.336, 19.273], [3.644, 7.874, 17.763], [5.132, 6.452, 17.486], [7.862, 4.717, 18.785], [2.024, 6.618, 22.867], [4.468, 3.105, 22.912], [0.654, 3.117, 21.393], [1.992, 4.659, 18.556], [8.592, 2.816, 19.037], [10.037, 4.865, 21.099], [6.851, 1.196, 15.492], [2.061, 8.363, 20.904], [8.697, 7.093, 15.828], [6.076, 10.023, 19.252], [7.864, 2.023, 13.875], [7.309, 8.365, 20.899], [1.375, 10.01, 15.66], [10.035, 8.366, 21.093], [1.095, 6.604, 19.171], [2.064, 4.868, 20.911], [8.567, 8.366, 22.481], [3.316, 1.358, 22.49], [7.036, 1.376, 18.787], [3.794, 0.303, 12.979], [7.31, 4.873, 20.895], [9.999, 1.297, 18.437], [4.467, 10.108, 22.915], [8.608, 10.289, 18.877], [9.714, 10.116, 22.907], [8.564, 1.365, 22.478], [7.307, 1.366, 20.893], [5.232, 2.486, 15.248], [3.017, 2.836, 17.93], [10.036, 1.369, 21.094], [4.781, 1.359, 21.093], [3.388, 10.085, 18.978], [6.425, 8.365, 17.283], [4.786, 4.862, 21.102], [3.316, 8.357, 22.49], [5.455, 1.299, 17.468], [4.76, 9.743, 17.54], [8.564, 4.865, 22.482], [4.786, 3.371, 17.323], [5.898, 10.111, 21.382], [0.81, 2.953, 19.199], [6.044, 3.2, 19.16], [0.73, 8.523, 17.181], [2.06, 1.37, 20.905], [4.784, 8.359, 21.099], [6.246, 6.666, 19.247], [7.274, 6.617, 22.86], [1.836, 8.349, 14.692], [0.655, 6.616, 21.39], [5.903, 6.612, 21.387], [3.319, 4.859, 22.495], [10.161, 6.674, 17.192], [3.92, 5.146, 18.488], [7.78, 10.148, 14.264], [4.994, 7.171, 15.561], [6.78, 8.201, 14.904], [7.986, 5.217, 15.747], [6.565, 4.871, 17.21], [2.927, 6.551, 15.114], [9.225, 4.828, 17.275], [4.798, 9.507, 12.126], [8.161, 2.472, 11.428], [8.057, 1.442, 16.999], [0.306, 0.871, 16.763], [4.216, 4.819, 16.008], [8.225, 3.807, 12.876], [3.994, 0.832, 14.942], [1.945, 1.135, 14.359], [4.063, 5.727, 13.19], [5.225, 4.41, 14.333], [3.109, 10.367, 16.423], [2.442, 1.294, 18.998]]}, "structure_after_r2SCAN": {"cell_angstrom": [10.5, 10.5, 28.0], "elements": "Si O O Si O O O O O O O O O O Si O O O O Si O Si O Si O O O Si O O Si O Si Si O O O O O Si O O Si Si Si Si Si O O O O O O Si Si O O O Si Si Si Si O O O O O O Si Si O O O O Hf O O Hf Hf O O Hf O O O O O Hf Hf O O Hf Hf O O Hf O O O O O Hf O O O Hf Hf Hf O O Hf O O O Hf O O O O O O O O Hf O Hf Hf Hf Hf O O O O O O O O Hf Hf Hf Hf O O O Y Mg O Y O Mg O O O O Mg Mg O O Mg O Mg", "tags": "10011111001101001000000010101101100110010001010000011001001111001111100122122122222111111222112121112121222112121222112211221121211122121222111111111111111111111", "positions_angstrom": [[5.367, 5.072, 9.7], [6.033, 1.217, 6.12], [3.886, 8.082, 8.436], [2.924, 3.293, 10.808], [1.218, 1.136, 11.708], [1.125, 6.436, 11.702], [10.222, 0.279, 9.717], [6.718, 4.289, 10.101], [4.447, 2.524, 7.846], [1.002, 2.716, 5.083], [3.133, 2.775, 12.345], [4.085, 4.206, 10.173], [8.086, 0.843, 7.806], [1.569, 7.853, 9.587], [3.244, 1.565, 8.376], [6.092, 9.52, 7.652], [1.297, 5.643, 16.633], [9.304, 9.105, 7.854], [6.905, 5.936, 5.848], [1.547, 9.244, 5.687], [5.449, 5.414, 8.099], [9.769, 4.477, 8.316], [0.288, 3.91, 7.215], [2.596, 6.413, 5.81], [6.628, 0.299, 12.031], [10.462, 9.365, 5.408], [7.868, 9.873, 9.926], [6.982, 0.121, 6.822], [1.526, 4.021, 10.803], [9.78, 4.69, 12.197], [2.14, 1.703, 5.698], [6.526, 1.699, 9.66], [4.59, 6.876, 12.062], [4.805, 9.402, 8.623], [7.857, 9.764, 5.754], [8.807, 3.252, 8.881], [3.305, 7.944, 11.642], [8.753, 5.523, 7.625], [1.642, 5.239, 5.212], [2.409, 1.347, 12.774], [5.622, 3.816, 5.947], [9.032, 7.354, 5.791], [8.516, 5.862, 6.061], [6.64, 0.28, 10.407], [4.952, 2.414, 6.296], [0.127, 10.539, 11.293], [9.152, 8.893, 6.219], [4.192, 6.049, 5.79], [2.104, 0.169, 5.146], [2.278, 7.878, 5.105], [9.487, 4.816, 5.2], [2.893, 1.951, 9.874], [0.824, 9.111, 11.616], [5.515, 5.344, 6.463], [2.284, 7.912, 8.187], [5.301, 9.798, 10.154], [2.138, 6.531, 7.365], [2.01, 1.713, 7.334], [8.949, 10.339, 8.81], [1.704, 7.831, 11.194], [0.345, 5.088, 11.125], [7.632, 2.946, 9.978], [3.814, 0.082, 8.214], [1.738, 9.137, 7.29], [10.336, 5.312, 9.576], [9.36, 0.149, 12.285], [5.246, 6.401, 10.64], [5.419, 10.188, 15.369], [7.996, 0.653, 12.963], [0.465, 4.179, 5.625], [3.65, 2.209, 5.348], [5.592, 7.947, 12.766], [7.089, 10.202, 22.695], [1.841, 3.191, 22.713], [7.471, 8.524, 18.757], [1.842, 10.195, 22.701], [4.285, 6.688, 22.762], [1.842, 8.676, 18.647], [5.714, 3.191, 21.221], [9.529, 3.194, 22.759], [7.089, 3.198, 22.689], [0.469, 10.196, 21.229], [9.53, 6.698, 22.753], [8.687, 6.936, 18.643], [7.031, 4.79, 14.011], [0.644, 10.416, 19.112], [3.527, 7.941, 17.741], [4.961, 6.511, 17.342], [7.708, 4.795, 18.658], [1.841, 6.698, 22.711], [4.285, 3.186, 22.757], [0.471, 3.197, 21.238], [1.832, 4.72, 18.394], [8.42, 2.895, 18.906], [9.854, 4.945, 20.943], [6.713, 1.256, 15.38], [1.878, 8.443, 20.749], [8.552, 7.145, 15.73], [5.91, 10.089, 19.101], [7.831, 2.036, 13.814], [7.126, 8.445, 20.744], [1.218, 10.015, 15.505], [9.852, 8.447, 20.937], [0.915, 6.672, 19.005], [1.88, 4.948, 20.756], [8.384, 8.446, 22.326], [3.133, 1.438, 22.334], [6.868, 1.454, 18.651], [3.679, 0.354, 12.871], [7.127, 4.953, 20.74], [9.824, 1.363, 18.244], [4.284, 10.188, 22.759], [8.434, 10.361, 18.724], [9.53, 10.196, 22.752], [8.38, 1.446, 22.323], [7.124, 1.446, 20.737], [5.11, 2.544, 15.101], [2.851, 2.899, 17.73], [9.853, 1.449, 20.939], [4.598, 1.439, 20.938], [3.221, 10.205, 18.818], [6.272, 8.416, 17.141], [4.603, 4.942, 20.946], [3.133, 8.438, 22.335], [5.304, 1.364, 17.313], [4.598, 9.787, 17.41], [8.381, 4.945, 22.326], [4.63, 3.436, 17.176], [5.715, 10.192, 21.227], [0.655, 3.011, 19.021], [5.868, 3.276, 19.01], [0.608, 8.581, 17.026], [1.877, 1.45, 20.749], [4.601, 8.439, 20.944], [6.077, 6.739, 19.099], [7.091, 6.697, 22.705], [1.677, 8.365, 14.514], [0.472, 6.696, 21.234], [5.72, 6.692, 21.232], [3.136, 4.939, 22.339], [10.036, 6.737, 17.092], [3.761, 5.185, 18.327], [7.71, 10.161, 14.246], [4.761, 7.294, 15.443], [6.652, 8.244, 14.843], [7.883, 5.253, 15.638], [6.436, 4.948, 17.065], [2.747, 6.542, 14.91], [9.12, 4.887, 17.175], [4.754, 9.559, 12.113], [8.208, 2.461, 11.368], [7.914, 1.533, 16.876], [0.13, 0.885, 16.58], [4.094, 4.886, 15.845], [8.225, 3.799, 12.825], [3.858, 0.882, 14.859], [1.85, 1.21, 14.283], [4.029, 5.747, 13.057], [5.143, 4.428, 14.199], [2.954, 10.335, 16.268], [2.243, 1.392, 18.842]]}, "run_times": ["melt and quench of 2 cells with the learned potential PET-MAD, 64 runs (161 atoms): 2,203 to 5,291 s each on 4 vCPUs (AMD EPYC, Intel Xeon).", "r²SCAN relaxation, 128 runs (161 atoms): 107 to 1,640 s each on 16 vCPUs (AMD EPYC, Intel Xeon).", "HSE06 single point, 4 runs (161 atoms): 355 to 599 s each on 16 vCPUs (AMD EPYC)."]}